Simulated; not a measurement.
{"formula": "CsCl", "space_group": "Pm-3m", "property": "the optical frequencies, with the atoms that move in each", "method": {"name": "lattice dynamics at Γ, starting from the crystal as relaxed in BEEF-vdW", "program": "VASP 6.6.1", "run_in": "BEEF-vdW", "as_run": ["VASP calculated the vibrations at Γ from displacements in BEEF-vdW, for the relaxed crystal."], "in_general": "The harmonic frequencies at the zone centre of the primitive cell are calculated in the ground state's own method and magnetic order, for a metal or an insulator. They leave out the longitudinal shift, anharmonicity and the rest of the zone, so they can't show that a crystal is stable. Against 15 or more crystals' measurements, r²SCAN's and HSE06's highest frequency was typically 2 or 3% off, more if soft. Our DFT code gives the force constants, or VASP the forces on displaced atoms, from which our own scripts take them. The scripts impose the crystal's symmetry and the acoustic sum rule, and find the modes."}, "notes": ["VASP calculated the vibrations at Γ from displacements in BEEF-vdW, for the relaxed crystal."], "structure": {"cell": {"a": 4.276}, "sites": [["Cs", "1a", 0, 0, 0], ["Cl", "1b", 0.5, 0.5, 0.5]], "relaxed_in": "BEEF-vdW", "starting_structure": "a measured one from the Crystallography Open Database"}, "values": {"lowest_optical_vibration_at_Γ_in_cm⁻¹": 70, "highest_vibration_at_Γ_without_the_longitudinal_shift_in_cm⁻¹": 70}, "notes_on_the_results": {"notes": ["Optical vibrations at Γ in cm⁻¹: 70 (×3). Its kinetic energy is 79% Cl and 21% Cs. In a polar crystal these are the transverse frequencies.", "Each element's frequency in cm⁻¹, if one of its atoms moved in every primitive cell, all in step, with the other atoms held, as a root mean square over sites and directions: Cs 32 and Cl 62. The root mean square of all the frequencies at Γ, with the three acoustic ones as zero, is 49 cm⁻¹."]}, "run_times": {"this_calculation": ["VASP, BEEF-vdW forces in one displaced cell for Γ phonons, 2 runs (2 atoms, 108 k-points): 26 to 32 s each on 16 vCPUs."]}}